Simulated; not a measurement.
{"formula": "Ni3RhPt2", "space_group": "P4/mmm", "property": "orbital make-up of the electronic states", "method": {"name": "r²SCAN, with Löwdin's projections of the states", "program": "our DFT code", "known_error": "In our tests on 61 crystals, our DFT code and VASP agreed within 0.05 eV on a centre and 1 point on a share nine times in ten, but another choice of orbitals often changes a share by 10 to 60% of itself, and typically moves a centre by 0.1 eV, or by 0.3 for an early metal's d and 0.7 for a metal's p."}, "notes": ["Our DFT code projects the states on free atoms' orbitals, made orthogonal by Löwdin's method, and our own script averages over energy, so counts and shares are approximate.", "A shell's centre is the mean energy of the middle 80% of its filled states, over all its element's atoms, and its marks are the means around their 10% and 90% points. Its count includes its share of the bonds, so a formally empty shell has one too.", "Energies are from the Fermi level, and states are counted down to −12 eV. A shell may have gaps between its marks, so its centre is a mean and needn't be a level. Weight in a distant band can pull a mark far out, and the centre too.", "Densities of states are of both spins, and are converged to about 5%, except beside narrow peaks and in dips. Those at the Fermi level are averaged over about 0.1 eV, so beside a steep edge they take in its tail.", "The rest of the states lies in shells that aren't named, such as most elements' outer s, or in no orbital, as between the atoms. Most metals' empty p shells aren't projected on, so their neighbours' counts and shares take in part of that weight.", "These states are calculated without spin–orbit coupling, which would split Pt 5d.", "The remaining notes are on the crystal's structure and ground state.", "The magnetic orders were compared without spin–orbit coupling, which is strong on Rh, and can change which is lowest.", "r²SCAN can give a metal moments that are too large, or that the real one lacks, and can choose the wrong order."], "structure": {"cell": {"a": 2.682, "c": 10.769}, "sites": [["Ni", "1a", 0, 0, 0], ["Ni", "2g", 0, 0, 0.3375], ["Rh", "1d", 0.5, 0.5, 0.5], ["Pt", "2h", 0.5, 0.5, 0.1669]], "relaxed_in": "r²SCAN", "starting_structure": "a calculated one from the Alexandria database"}, "values": {"filled_shells": {"Ni 3d": {"electrons_per_atom": 8.7, "centre_eV": -2.16, "lower_mark_eV": -4.4, "upper_mark_eV": -0.6}, "Rh 4d": {"electrons_per_atom": 8.3, "centre_eV": -2.9, "lower_mark_eV": -5.1, "upper_mark_eV": -0.6}, "Pt 5d": {"electrons_per_atom": 9.0, "centre_eV": -3.73, "lower_mark_eV": -6.1, "upper_mark_eV": -1.0}}, "states_at_the_fermi_level_per_eV_per_atom": 0.94, "mean_states_per_eV_per_atom_in_ranges_from_the_fermi_level": {"−1.5 to 0 eV": 1.67, "−0.3 to 0 eV": 1.03, "0 to 0.3 eV": 1.0, "0 to 1.5 eV": 0.7}, "shares_at_the_fermi_level_percent": {"Ni 3d": 58, "Pt 5d": 18, "Rh 4d": 14, "the rest": 10}, "states_at_the_fermi_level_per_eV_per_atom_of_its_element": {"Ni 3d": 1.08, "Rh 4d": 0.81, "Pt 5d": 0.51}}, "ground_state": {"method": "r²SCAN", "program": "our DFT code", "energy_above_hull_meV_per_atom": 21, "magnetic_order": "ferromagnetic"}, "notes_on_the_results": {"notes": ["Within 1.5 eV of the Fermi level the density of states, per eV and atom and averaged over about 0.1 eV, is highest (2.35) at −1.35 eV. Within 1.5 eV of the Fermi level it is lowest (0.25) at the upper end of that range."]}, "run_times": {"this_property": ["Our DFT code, r²SCAN single point with density of states (6 atoms, 676 k-points, 3,456-point k-mesh for the density of states, spin-polarised): 26 s on 16 vCPUs (AMD EPYC)."]}}